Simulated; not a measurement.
{"formula": "Tb6Ni2Sn", "space_group": "Immm", "property": "Mössbauer parameters", "of": {"nucleus": "119Sn"}, "method": {"name": "r²SCAN", "program": "our DFT code", "known_error": "In our tests its isomer shifts missed 27 measured ones by 0.12 mm/s on average, and its splittings were typically a quarter off, and too large for tin(II)."}, "notes": ["The parameters are for atoms at rest. Velocities are for the γ ray of 23.87 keV. The splitting has the sign of eQVzz, for the excited level's tabulated quadrupole moment Q of −132 mb (Stone, IAEA, INDC(NDS)-0833, 2021). A site's number counts its element's sites in the structure's order.", "The isomer shift is against CaSnO₃ or SnO₂, from the density at the nucleus by a straight line that is fitted to the measured shifts of 27 sites. How well it ranks similar crystals hasn't been tested. Any hyperfine field from the 4f moments of Tb is left out.", "Spin–orbit coupling is left out, which can move the gradients at and beside Sn. In our tests it moved some heavy elements' by next to nothing, and Bi's in Bi₂Se₃ by over half.", "Where the asymmetry is near 1, the signs and Vzz's axis say little.", "The remaining notes are on the crystal's structure and ground state.", "Tb is calculated as trivalent, with its 4f electrons held in the core, so their moment and levels are left out. Its PAW file is pslibrary's, regenerated with an added f projector that was set by agreement with VASP.", "The ground state's values with spin–orbit coupling are our DFT code's without it, plus the changes that VASP finds in r²SCAN, since our DFT code can't add it with our PAW files that hold 4f electrons in the core."], "values": {"sites": {"Sn1": {"isomer_shift_mm_per_s": 1.69, "quadrupole_splitting_mm_per_s": -0.49, "Vzz_1e21_V_per_m2": 5.66, "asymmetry": 0.47, "Vzz_axis": "along b"}, "Sn2": {"isomer_shift_mm_per_s": 1.94, "quadrupole_splitting_mm_per_s": 0.31, "Vzz_1e21_V_per_m2": -3.39, "asymmetry": 0.82, "Vzz_axis": "along c"}}, "mean_isomer_shift_mm_per_s": 1.81}, "structure": {"cell": {"a": 9.289, "b": 9.79, "c": 10.123}, "sites": [["Tb", "8l", 0, 0.2947, 0.229], ["Tb", "8m", 0.1909, 0, 0.1743], ["Tb", "8n", 0.2948, 0.3192, 0], ["Ni", "4g", 0, 0.1438, 0], ["Ni", "4i", 0, 0, 0.3759], ["Sn", "2b", 0, 0.5, 0.5], ["Sn", "2d", 0.5, 0, 0.5]], "relaxed_in": "r²SCAN", "starting_structure": "a calculated one from the Materials Project"}, "ground_state": {"method": "r²SCAN", "program": "our DFT code", "energy_above_hull_meV_per_atom": 39, "magnetic_order_without_4f_moments": "none"}, "notes_on_the_results": {"notes": ["By Löwdin's projections, Sn1's valence shell holds 1.39 s and 3.31 p electrons, of which the p orbital along the axis of Vzz holds 1.08 electrons, and the two across it 1.11 each on average; Sn2's valence shell holds 1.37 s and 3.17 p electrons, of which the p orbital along the axis of Vzz holds 1.09 electrons, and the two across it 1.04 each on average. These counts move charge from anions to cations, so they compare only between sites with like neighbours, and to about 0.03 electron. In our tests an imbalance of under 0.2 electron followed the gradient poorly. In a few test crystals an s electron was worth about +3.6 mm/s of shift, and a p electron −0.4."]}, "run_times": {"this_property": ["Our DFT code, r²SCAN single point with electric field gradients, 2 runs (18 atoms): 29 s (192 k-points) and 42 s (500 k-points) on 16 vCPUs (AMD EPYC).", "Our DFT code, r²SCAN single point (18 atoms, 192 k-points): 26 s on 16 vCPUs (AMD EPYC).", "Together these used 26 vCPU-minutes."]}}